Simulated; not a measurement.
{"formula": "Pb8O5(AsO4)2", "space_group": "C2/m", "property": "orbital make-up of the electronic states", "method": {"name": "r²SCAN, with Löwdin's projections of the states", "program": "our DFT code", "known_error": "In our tests on 61 crystals, our DFT code and VASP agreed within 0.05 eV on a centre and 1 point on a share nine times in ten, but another choice of orbitals often changes a share by 10 to 60% of itself, and typically moves a centre by 0.1 eV, or by 0.3 for an early metal's d and 0.7 for a metal's p."}, "notes": ["Our DFT code projects the states on free atoms' orbitals, made orthogonal by Löwdin's method, and our own script averages over energy, so counts and shares are approximate.", "A shell's centre is the mean energy of the middle 80% of its filled states, over all its element's atoms, and its marks are the means around their 10% and 90% points. Its count includes its share of the bonds, so a formally empty shell has one too.", "What a shell has below the lowest energy that is counted, as in the 2s bands of N, O and F, is left out, so its count can be short.", "Energies are from the valence-band top, and states are counted down to −12 eV, or −17 for Pb 6s and As 4s. A shell may have gaps between its marks, so its centre is a mean and needn't be a level. Weight in a distant band can pull a mark far out, and the centre too.", "The shares of the highest filled and the lowest empty state are means over any states that are degenerate with them. Those within 0.3 eV can differ, since a flatter band nearby can outweigh that state.", "The rest of the states lies in shells that aren't named, such as most elements' outer s, or in no orbital, as between the atoms.", "These states are calculated without spin–orbit coupling, which would split Pb 6p.", "The remaining notes are on the crystal's structure and ground state.", "The gap in r²SCAN is typically 20 to 30% too narrow, by our tests.", "With spin–orbit coupling a gap in r²SCAN is usually too narrow, so it needn't be nearer the real one than the gap without."], "caution": "The crystal's structure or ground state is in some doubt; see the notes after the results.", "structure": {"cell": {"a": 10.846, "b": 10.513, "c": 14.744, "beta": 98.08}, "sites": [["Pb", "4i", 0.0679, 0, 0.217], ["Pb", "4i", 0.1729, 0, 0.6168], ["Pb", "4i", 0.2386, 0, 0.9831], ["Pb", "4i", 0.4271, 0, 0.8009], ["Pb", "8j", 0.0856, 0.2536, 0.4027], ["Pb", "8j", 0.1905, 0.233, 0.7957], ["As", "4g", 0, 0.2469, 0], ["As", "4i", 0.3432, 0, 0.4048], ["O", "4i", 0.1878, 0, 0.367], ["O", "4i", 0.2286, 0, 0.8337], ["O", "4i", 0.3621, 0, 0.5205], ["O", "8j", 0.0318, 0.1409, 0.7093], ["O", "8j", 0.0747, 0.1532, 0.931], ["O", "8j", 0.0974, 0.3674, 0.6388], ["O", "8j", 0.1046, 0.338, 0.067], ["O", "8j", 0.1869, 0.3586, 0.3052]], "relaxed_in": "r²SCAN", "starting_structure": "a measured one from the Crystallography Open Database"}, "values": {"filled_shells": {"Pb 6s": {"electrons_per_atom": 1.7, "centre_eV": -5.64, "lower_mark_eV": -7.6, "upper_mark_eV": -0.6}, "Pb 6p": {"electrons_per_atom": 1.1, "centre_eV": -2.57, "lower_mark_eV": -5.5, "upper_mark_eV": -0.6}, "As 4s": {"electrons_per_atom": 0.5, "centre_eV": -8.73, "lower_mark_eV": -9.2, "upper_mark_eV": -6.7}, "As 4p": {"electrons_per_atom": 1.2, "centre_eV": -4.86, "lower_mark_eV": -6.3, "upper_mark_eV": -3.2}, "O 2p": {"electrons_per_atom": 4.9, "centre_eV": -2.54, "lower_mark_eV": -6.1, "upper_mark_eV": -0.8}}, "shares_within_0.3_eV_of_the_valence_band_top_percent": {"O 2p": 65, "Pb 6s": 22, "Pb 6p": 11, "the rest": 2}, "shares_within_0.3_eV_of_the_conduction_band_bottom_percent": {"Pb 6p": 70, "O 2p": 7, "Pb 6s": 4, "As 4s": 2, "the rest": 18}, "shares_of_the_highest_filled_state_percent": {"O 2p": 66, "Pb 6s": 23, "Pb 6p": 9, "the rest": 2}, "shares_of_the_lowest_empty_state_percent": {"Pb 6p": 72, "Pb 6s": 3, "O 2p": 3, "As 4s": 2, "the rest": 19}}, "ground_state": {"method": "r²SCAN", "program": "our DFT code", "energy_above_hull_meV_per_atom": 0, "magnetic_order": "none"}, "notes_on_the_results": {"notes": ["The remaining notes are on the crystal's structure and ground state.", "The ground state's band edges weren't searched for again with spin–orbit coupling, so its gap with that may be too wide."]}, "run_times": {"this_property": ["Our DFT code, r²SCAN single point with density of states (46 atoms, 48 k-points, 256-point k-mesh for the density of states): 3.1 min on 16 vCPUs (AMD EPYC)."]}}